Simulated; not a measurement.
{"formula": "YAg2In", "space_group": "Fm-3m", "property": "electron–phonon coupling and superconductivity", "method": {"name": "Harmonic phonons and their coupling to the electrons by linear response in r²SCAN, without spin–orbit coupling, and then the isotropic Eliashberg equations, with an assumed μ* of 0.13, the conventional value (arXiv:cond-mat/9604124), which we take at the phonons' root mean square energy", "program": "dft", "known_error": "In our tests on 39 superconductors it gave 0.3 to 5.5 times the measured transition temperature, and typically 1.3 times, on 20 its λ was typically 1.5 times the value inferred from experiment, and a few metals that hardly superconduct, or don't, got transitions of up to 12 K."}, "notes": ["The mesh of phonons stands for a supercell 12 Å wide. The electrons' smearing of 0.4 eV, with which the phonons were calculated, can hide a weak charge-density wave. For the sums over the Fermi surface, the phonons and their coupling were interpolated onto a much denser mesh.", "A transition temperature of zero means that none was found down to 0.1 K.", "Our own script gets the gap at 0 K, which is Δ and not 2Δ, from the isotropic transition by Mitrović's fit, the coherence length from that gap, and the penetration depth from λ and the plasma energy, as means over directions for a crystal without defects."], "caution": "Some of these results are doubtful; see the notes after them.", "values": {"electron_phonon_coupling_lambda": 0.39, "lambda_by_the_element_that_moves": {"Y": 0.08, "Ag": 0.23, "In": 0.08}, "three_lowest_branches_share_of_lambda_percent": 56, "most_strongly_coupled_share_of_the_zone_that_gives_half_of_lambda_percent": 36, "superconducting_temperature_K": 0.12, "superconducting_temperature_at_other_mu_star_K": {"0.10": 0.29, "0.16": 0}, "superconducting_temperature_anisotropic_K": 0.13, "superconducting_temperature_by_mcmillans_formula_K": 0.14, "superconducting_temperature_by_allen_and_dynes_formula_K": 0.14, "superconducting_gap_meV": 0.018, "london_penetration_depth_nm": 48, "coherence_length_nm": 6300, "sommerfeld_coefficient_with_phonon_enhancement_mJ_per_K2_per_mol_of_formula_units": 4.6, "states_of_both_spins_at_fermi_level_per_eV_per_atom": 0.35, "plasma_energy_eV": 4.9, "root_mean_square_fermi_speed_1e6_m_per_s": 0.74, "coupling_weighted_logarithmic_mean_phonon_energy_meV": 7.8, "coupling_weighted_root_mean_square_phonon_energy_meV": 11, "lambda_times_mean_square_phonon_energy_meV2": 46, "phonon_energy_below_which_half_of_lambda_lies_meV": 7.3, "highest_phonon_energy_meV": 21}, "structure": {"cell": {"a": 6.952}, "sites": [["Y", "4a", 0, 0, 0], ["Ag", "8c", 0.25, 0.25, 0.25], ["In", "4b", 0.5, 0.5, 0.5]], "relaxed_in": "r²SCAN", "starting_structure": "a measured one from the Crystallography Open Database"}, "ground_state": {"method": "r²SCAN", "program": "dft", "energy_above_hull_meV_per_atom": 0, "magnetic_order": "none"}, "notes_on_the_results": {"notes": ["The anisotropic transition temperature is from equations that let the gap vary over the Fermi surface, and follow the density of states away from the Fermi level. At a quarter of that temperature, the middle 90% of the states at the Fermi level have gaps of 0.015 to 0.021 meV, a spread of 33% of their mean. With a transition under 1 K, that spread is unsure, and isn't among the values.", "With an eighth of the points on the mesh for the Fermi surface, λ comes out within 1%, and the transition within 0.1 K. The full mesh's density of states is within 3% of the converged one. The phonons' own mesh wasn't refined. At q = (0.5, 0.5, 0.5) in the reciprocal axes of the cell that is given, where a distortion would double the primitive cell, the phonons are merely interpolated, so an instability there could be missed."]}, "run_times": {"this_property": ["r²SCAN single point (4 atoms, 5×5×5 k-mesh): 5 s on 4 vCPUs (AMD EPYC).", "r²SCAN relaxation, 2 runs (4 atoms): 8 s (432 k-points, 3 steps) and 13 s (14×14×14 k-mesh, 2 steps) on 4 vCPUs (AMD EPYC).", "r²SCAN DFPT electron–phonon coupling with its ground state, Boltzmann resistivity and Eliashberg equations (4 atoms, 432 k-points, 16-point q-mesh, 8,192-point fine k- and q-mesh): 8.1 min on 16 vCPUs (AMD EPYC).", "Together these used 2.2 vCPU-hours."]}}